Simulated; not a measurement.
{"fragment": "BH", "formula": "BH", "face": "Mo(321)", "about": "Part of a network of reactions for the thermal atomic layer deposition of Mo on itself. The slab was cut from the crystal at rev-vdW-DF2's lattice (a = 3.149 Å), and is 8.2 Å thick, with its lowest 45% of atoms held. It has narrow (110) terraces, between close-packed steps. In rev-vdW-DF2's tests of this slab with Cl, CO and an adatom, a finer k-mesh than the energies' moved an energy of adsorption by up to 0.02 eV (0.9%), a wider cell (where the site was the same) by 0.010 eV (0.5%), and more held layers by 0.007 eV (0.4%), where the percentages are of those energies' mean size.", "method": "Plane-wave PAW DFT. rev-vdW-DF2 made the structures and vibrations, from starts that learned potentials proposed, and r²SCAN+rVV10, optB88-vdW and RPBE are single points on those structures. optB88-vdW is close kin to rev-vdW-DF2, so their agreement shows little, and RPBE has no dispersion, so it binds large fragments too weakly. A star marks what is adsorbed. Each fragment is alone in its cell on a clean face, where a film that grows is crowded and rough. Energies are electronic, with no zero-point energy unless they say so. The slab is Mo66, with its lowest 30 atoms held, in a cell of 1.11 nm² by 22.5 Å, with a dipole correction. Its k-mesh is 2×2 shifted for structures and 3×3 for energies, which are extrapolated from a Gaussian smearing of 0.2 eV. Each energy had a search for lower electronic states. rev-vdW-DF2's also tested for a magnet, and the other methods have spin only where it found one. Free molecules and solids were relaxed in rev-vdW-DF2 too, in cells and meshes of their own, and each method has one cutoff for them and the slab. Atoms count as bonded within 1.22 times the sum of their covalent radii plus 0.1 Å, and hollows of different stacking aren't told apart. Wavenumbers are with the slab held still, so by the reduced mass the stretch of a bond to one of its atoms is too low, by up to about half where that atom is much the lighter.", "search": "The learned potential PET-MAD relaxed 32 starts, which were made by docking it at random sites. It then tried 16 changes to the lowest. Another learned potential relaxed 48 more starts. DFT relaxed 2 of the proposed structures.", "known_errors": ["Against 9 binding energies of H, O and small molecules on Ru, Rh and Ir, derived from measurements, the mean absolute error was 0.33 eV (29% of the mean size) in rev-vdW-DF2, 0.49 (43%) in r²SCAN+rVV10, 0.33 (29%) in optB88-vdW and 0.29 (25%) in RPBE. In rev-vdW-DF2, all of them were too strong. RPBE's error is mostly that of NH₃ and two alkanes, which it binds too weakly or not at all. In rev-vdW-DF2, 7 differences between them of over 0.2 eV (0.61 on average) were 25% off, and 100% had the right sign. So rev-vdW-DF2 missed our pass mark (0.2 eV and 25%, with differences under 50% off and 85% right in sign). Trends between faces are barely tested. No measured case had a halogen, a precursor or a large ligand, or was on Mo or a compound.", "A random 75 early fragments were searched again, about three times as hard and from another seed. In rev-vdW-DF2 that found a state over 0.1 eV lower (3% of a mean formation energy) in 6 of them, by at most 0.8 eV. The larger ones among them had had about 50 to 65 starts on PET-MAD, where later ones have 112."], "formation_energy_eV": {"reaction": "BH3(g) → BH* + H2(g)", "rev-vdW-DF2": -2.09, "r²SCAN+rVV10": -2.23, "optB88-vdW": -1.91, "RPBE": -1.76, "range": "0.47 eV, 24% of their mean size (0.32 eV without RPBE)", "signs": "agree"}, "in_rev-vdW-DF2": {"bonded": "B to 4 Mo; H to 1 Mo", "bonds_to_the_slab_Å": {"B1–Mo(s)": [2.23, 2.28, 2.29, 2.36], "H2–Mo(s)": [2.08]}, "own_bonds_Å": {"B1–H2": 1.27}, "bader_charge_e": -0.75, "bader_charges_e": {"B1": -0.19, "H2": -0.56}, "work_function_eV": {"clean": 4.45, "with_it": 4.5}, "d_band_centre_of_the_bonded_atoms_when_clean_eV": -0.2, "largest_move_of_a_slab_atom_Å": 0.16, "wavenumbers_cm-1": "290 388 490 518 751 2041", "poses_and_their_eV_above_it_on_the_structures_mesh": [["B to 4 Mo; H to 1 Mo", 0.0], ["B to 4 Mo; H to 1 Mo", 0.72]], "structure_Å": "B1 0.00 0.00 0.26; H2 -0.30 -0.57 1.36; Mo(s) -1.18 0.59 -1.54; Mo(s) 0.92 -1.33 -1.46; Mo(s) 1.79 1.07 -0.68; Mo(s) -1.08 -2.00 0.06"}, "run_times": ["a search for a fragment's poses with the learned potential PET-MAD (68 atoms): 79 s on 16 vCPUs (AMD EPYC).", "relaxations with a learned potential, and not DFT (68 atoms): 7 s on one shared H100.", "rev-vdW-DF2 relaxation of a slab, 3 runs (66 to 68 atoms): 29 to 83 s each on 16 vCPUs (AMD EPYC, Intel Xeon).", "rev-vdW-DF2 single point on a slab, with a search for lower electronic states, 3 runs (66 to 68 atoms): 15 to 611 s each on 16 vCPUs (AMD EPYC).", "r²SCAN+rVV10 single point on a slab, with a search for lower electronic states, 2 runs (66 to 68 atoms): 109 to 150 s each on 16 vCPUs (AMD EPYC).", "optB88-vdW single point on a slab, with a search for lower electronic states, 2 runs (66 to 68 atoms): 31 to 64 s each on 16 vCPUs (AMD EPYC).", "RPBE single point on a slab, with a search for lower electronic states, 2 runs (66 to 68 atoms): 29 to 83 s each on 16 vCPUs (AMD EPYC, Intel Xeon).", "rev-vdW-DF2 force constants of an adsorbate by finite differences in the DFT code (68 atoms): 489 s on 16 vCPUs (Intel Xeon)."]}